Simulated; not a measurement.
{"formula": "MgTa2O6", "space_group": "Pbcn", "property": "point defect", "of": {"defect": "interstitial Mg"}, "method": {"name": "HSE06 supercell at one k-point, with the atoms held where r²SCAN left them after a search in PBEsol, and corrected for its size", "program": "VASP 6.6.1, with our DFT code for the band gap and the permittivities, and pydefect 0.10.1 for the correction"}, "notes": ["Charges from +2 to −2 were calculated, in a supercell of 144 atoms whose images lie 11.4 Å apart. There, at one mean-value k-point, away from Γ, VASP relaxed twelve defect structures with PBEsol, and then, with r²SCAN, the best at each charge that the defect held. A relaxation stops, often at its first step in the second functional, once it is predicted to gain under 4 meV more in the first or 8 meV in the second, and that gain is counted. One that runs out of steps may have up to 50 meV left. The size correction (after Kumagai and Oba) uses a static permittivity of 12 to 24 by axis.", "A charge more negative than 0 would be unusual for this defect, and isn't counted.", "Each charge's spin was chosen at a k-point that splits degenerate levels, and in PBEsol unless another came close there, so a higher one may be the true one. Only its likeliest places were calculated, so a lower one may have been missed. Only the nearest neighbours are listed, so longer bonds may be left out.", "The remaining notes are on the crystal's structure and ground state.", "In a wide-gap oxide of Ti, V, Nb, Ta, Mo or W, the gap in r²SCAN is typically 0 to 15% below the measured edge of absorption, by our tests."], "caution": "Some of these results are doubtful; see the notes after them.", "structure": {"cell": {"a": 14.19, "b": 5.713, "c": 5.038}, "sites": [["Mg", "4c", 0, 0.1606, 0.25], ["Ta", "8d", 0.1598, 0.3215, 0.7424], ["O", "8d", 0.0793, 0.1155, 0.5902], ["O", "8d", 0.0962, 0.3952, 0.0712], ["O", "8d", 0.2442, 0.3745, 0.4176]], "relaxed_in": "r²SCAN", "starting_structure": "a guess, made by putting other elements into another crystal's structure, and relaxing or resizing it with learned potentials"}, "values": {"host_band_gap_eV": 5.76, "stable_charges": [2, 1, 0], "further_charges_may_be_stable": true, "transition_levels": [{"charges": "+2/+1", "above_valence_band_eV": 4.94, "below_conduction_band_eV": 0.82}, {"charges": "+1/0", "above_valence_band_eV": 5.0, "below_conduction_band_eV": 0.76}]}, "ground_state": {"method": "r²SCAN", "program": "our DFT code", "energy_above_hull_meV_per_atom": 0, "magnetic_order": "none"}, "notes_on_the_results": {"notes": ["VASP then ran HSE06 on five of the defect's structures and on the perfect cell, with the atoms held. Those are the states that were stable in r²SCAN or might become so, and the hybrid hasn't tested any other charge. The valence-band top is the perfect cell's highest level, moved by r²SCAN's step from its k-point to the true top, and the gap of 5.8 eV is HSE06's by our DFT code. These values leave out spin–orbit coupling, which narrows the ground state's gap by 0.03 eV.", "The study in r²SCAN has these doubts. At a charge of −1, but for the move of the conduction-band bottom to HSE06's, electrons are bound hardly more deeply than in the perfect crystal, if at all, and may lie on the host. So that charge isn't counted. Whether a charge more negative than 0 is stable isn't known, since that turns on an energy that this method can't give. The hybrid ran only on its structures, so a level beside a charge of −1 isn't settled here either.", "As the Fermi level rises through the gap, the defect's charge seems to go from +2 to +1, then 0, then −1, then −2. (+2/+1) lies 4.94 eV above the valence-band top and 0.82 eV below the conduction-band bottom. (+1/0) lies 5.00 eV above the valence-band top and 0.76 eV below the conduction-band bottom. (0/−1) isn't settled, and came out 5.10 eV above the valence-band top and 0.66 eV below the conduction-band bottom. (−1/−2) isn't settled, and came out 5.16 eV above the valence-band top and 0.60 eV below the conduction-band bottom.", "Counting from the valence-band top, the study from r²SCAN's energies, in the same gap, has (+2/+1) at 4.90 eV; (+1/0) at 4.98 eV; (0/−1) at 5.10 eV; (−1/−2) at 5.10 eV. Not all of that study's levels are settled.", "At a charge of +2, it has 6 O at 1.98 to 2.04 Å. At a charge of +1, with one unpaired electron and 71% of the atoms' spin on one Ta, it has 6 O at 1.97 to 2.07 Å. At a charge of 0, with two unpaired electrons and 70% of the atoms' spin on two Ta, it has 6 O at 1.98 to 2.06 Å. At a charge of −1, with one unpaired electron and 67% of the atoms' spin on one Ta, it has 6 O at 1.96 to 2.05 Å. At a charge of −2, it has 6 O at 1.96 to 2.06 Å.", "At a charge of −1 or −2 the defect has more electrons than its kind usually holds. The extra electrons may be trapped on the host's atoms beside it, and no run shows whether they would be lower if trapped far away.", "The charge +1 is stable by only 0.03 eV, which is within this method's error, so it may not be stable at all. In such a compound of Ta, HSE06's gap may be too wide as well as too narrow, and the levels' depths err with it."], "on_the_method": {"known_error": "This sort of defect wasn't checked systematically, but donors' levels deeper than 0.1 eV were 0.3 eV from measured ones on average, and anion vacancies' 0.5 eV."}}, "run_times": {"this_property": ["Our DFT code, r²SCAN single point (36 atoms, 24 k-points): 12 s on 4 vCPUs (Intel Xeon).", "Our DFT code, HSE06 single point with band energies (36 atoms, 18 k-points, bands at 2 k-points): 74 s on 16 vCPUs (AMD EPYC).", "Our DFT code, r²SCAN single point with band energies (36 atoms, 50 k-points, bands at 4 k-points): 5 s on 16 vCPUs (AMD EPYC).", "Our DFT code, r²SCAN DFPT Γ-point phonons, permittivity and Born charges with their ground state (36 atoms, 24 k-points, further k-points of its own for the field's response): 77 s on 16 vCPUs (AMD EPYC).", "pydefect, finite-size charge corrections, 17 runs: 1 to 2 s each on 4 vCPUs, summing to 27 s.", "Its runs, timed or not, include those on the perfect crystal, and the semilocal search for the defect's structures."]}}